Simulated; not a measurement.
{"reaction": "[Sn(OH)₆]²⁻ + C₆H₆O₂ ⇌ [Sn(C₆H₄O₂)(OH)₄]²⁻ + 2 H₂O", "what": "Exchange of hydroxide, oxide or water for C₆H₆O₂, to give Sn(IV) with 1 × catecholate, at a net charge of −2", "ligand": {"name": "catecholate", "as_a_neutral_molecule": "C₆H₆O₂", "SMILES_without_its_movable_protons,_and_with_its_donors_numbered": "[O-:1]c1ccccc1[O-:2]"}, "about": "An equilibrium in water at 25 °C and infinite dilution, of the sort that decides what wet etches, cleans and polishes dissolve and keep in solution. A complex here has one central atom, and is given in its lowest form found, with whatever number of bound waters that has. Ions and ligands are crossed to fill series, so many of these species would really precipitate, polymerise or react further, or form too slowly to be seen, and none of that is considered.", "series": ["Exchange of hydroxide, oxide or water for C₆H₆O₂, to give M(IV) with 1 × catecholate, at a net charge of −2", "Exchange of hydroxide, oxide or water for L, with a charge of 0, to give Sn(IV) with 1 × L, at a net charge of −2", "Exchange of hydroxide, oxide or water for C₆H₆O₂, to give Sn(IV) with n × catecholate, at a net charge of −2", "Exchange of hydroxide, oxide or water for C₆H₆O₂, to give Sn(IV) with 1 × catecholate, at a net charge of q"], "method": {"solvent": "There are two models of the water, both inside a continuum. The fuller one gives each solute 12 explicit outer waters, beyond any that are bound to its centre. The other has no outer waters. The continuum has no hydrogen bonds, and hydrates small or highly charged ions too weakly, so without outer waters a reaction that neutralises charge is often too favourable by many powers of ten.", "structures": "The learned potential OrbMol-v2, with a cheap continuum and corrections from DFT, searched the number of bound waters, the donors, the protons' places, the shape and the conformation. The lowest forms were then relaxed in B3LYP-D4 by PySCF, in C-PCM water with SMD's radii, with def2-SVP on H to F, def2-TZVP on heavier atoms (less the main groups' f functions), and diffuse functions on N, chalcogens and halogens. They were ranked by their free energy in ωB97M-V, the main method, less 8 kJ/mol for each bound water, which is our estimate of its gain from outer waters. The lowest was given outer waters, as were any close second and any likely form with one or two more bound waters, which may last only among outer ones. The lowest of those was then taken, by that method and the potential's vibrations, or by DFT's own where those were in doubt. It's used in every method. The model with no outer waters uses the form from which that cluster was begun, which needn't be its own lowest. Except under its clusters, a species is described below as it is with no outer waters.", "outer_waters": "The learned potential searched about 250 arrangements of the outer waters on that form, and B3LYP-D4 relaxed the whole of the likeliest cluster in which the solute keeps its protons and ligands. Its vibrations are from one-sided differences of DFT's forces, less the potential's estimate of their anharmonic error. A solute X has the chemical potential of X(H₂O)₁₂, less that of (H₂O)₁₂ at a twelfth of the liquid's concentration. One minimum so stands for the liquid's many arrangements. Bound waters may come off as it relaxes, which leaves more than 12 outer ones, and those further ones are subtracted at water's own chemical potential. The solute's conformation isn't searched again among the waters, so it may keep an inner hydrogen bond that they would really open. A free ligand, or an ion with only water's ligands, usually has the mean of two or three independent searches. Any CCSD(T) value with outer waters is ωB97M-V's, plus what CCSD(T) changes in the reaction without them, in which each proton is for this counted as H₃O⁺ less H₂O. There is none if a species has another form among the waters.", "free_energies": "All methods share the terms for nuclear motion: a rigid rotor with B3LYP-D4's unscaled harmonic vibrations, from differences of its forces, with Grimme's free-rotor entropy for modes under about 100 cm⁻¹. Small imaginary wavenumbers, which waters' nearly free turns often give, count as real. The terms include the spin's multiplicity and the symmetry number, which for a complex and its clusters is that of its donors on the nearest ideal polyhedron, halved if it's chiral and its ligand isn't. A linear complex has the whole molecule's, if that is larger. Other forms, conformers and orbital degeneracy aren't counted. Solutes are at 1 mol/L, and water is the pure liquid.", "energies": "Final energies are single points by PySCF, in the def2-TZVPD basis with density fitting, in SMD's continuum of water at 25 °C, with SMD18's radii for Br and I and at least 2 Å for each metal. Elements past Kr have def2's scalar-relativistic core potentials, and there is no other relativity, no spin–orbit coupling and no counterpoise correction. The second continuum is C-PCM, with 1.2 times the van der Waals radii (1.32 Å for H, and at least 2.4 Å for metals) and no surface tensions. The values in a vacuum are on the same structures. There most ions with two or more negative charges don't bind their last electrons, which only the basis holds in. CCSD(T) is a composite estimate of its basis limit in a vacuum, with ωB97M-V's solvation energy added: Hartree–Fock in quadruple zeta, MP2's correlation extrapolated from triple and quadruple zeta (both by PySCF), and Psi4's DLPNO-CCSD(T) less its local MP2 in triple zeta, with its normal cut-offs, but for a tight one on pairs and looser ones on triples. The bases are jun-cc-pV(n+d)Z for H, B to F and Al to Cl, cc-pwCVnZ for the d block, and aug-cc-pwCVnZ less its highest diffuse shell for the heavier p block, with core potentials from Cu on. The d block's outer cores and the heavier p block's d shells are correlated, and other cores are frozen. On 14 small reactions of ours, the local approximation was 0.014 eV (0.6% of their mean size) from canonical CCSD(T) on average, and at most 0.04 eV (3%), and bound every complex a little too weakly.", "water": "With outer waters, a water molecule's chemical potential is the step from (H₂O)₁₂ to (H₂O)₁₃, by the means of about 16 searches of each. Without them, it's that of one molecule in the continuum, at 55.34 mol/L.", "properties": "Charges, spins and Wiberg's bond orders are of ωB97M-V's orbitals in SMD, in intrinsic atomic orbitals that are built on the free atoms' Hartree–Fock orbitals. The frontier levels are that calculation's too, where the lowest empty one is often a diffuse state, and the dipole is about the centre of mass.", "tests": "Of 464 species that were searched again with twice the starts, 13 came out over 14 kJ/mol lower with outer waters, which is 2.5 powers of ten in a constant, and 13 as much higher. The largest fall was 25 kJ/mol. Of 925 searches of outer waters on ions that had several, 1 ended over 25 kJ/mol above their middle one, or the lower of two. Such a stray is left out, but wouldn't be noticed in a complex with a ligand, which nearly always has only one. In 189 reactions with no outer waters, ωB97M-V/def2-QZVPPD was 2.9 kJ/mol from the main method on average (4.2% of their free energies' mean size). In 189 reactions with no outer waters, ωB97M-V by Psi4 was 0.9 kJ/mol from the main method on average (1.3% of their free energies' mean size).", "runs": "The runs below include those on rival forms, whose warnings needn't apply to the forms that are used."}, "results": [{"model": "with 12 outer waters", "equation": "[Sn(OH)₆]²⁻ + C₆H₆O₂ ⇌ [Sn(C₆H₄O₂)(OH)₄]²⁻ + 2 H₂O", "known_error": "We found too few measured constants of this sort to check it. As a rough guide, this is the check of our binding constants. Against 553 binding constants that were measured, or follow from measured constants, ωB97M-V's values with 12 outer waters were 2.5 powers of ten off on average (50% of their mean size), with a mean error of +1.8.", "scatter": "Independent searches of one solute's outer waters scatter by about 6 kJ/mol, which here is a standard deviation of about 1.3 in the value.", "log₁₀ K of exchange": {"ωB97M-V": 9.6, "PBE0-D3(BJ)": 11.1, "r²SCAN-D4": 9.8, "CCSD(T)": 11.0}, "agreement": "The 4 methods agree in sign, and span 1.5, or 16% of ωB97M-V's value. They share the structures and the model of the water, whose errors aren't in that spread."}, {"model": "with no outer waters", "equation": "[Sn(OH)₆]²⁻ + C₆H₆O₂ ⇌ [Sn(C₆H₄O₂)(OH)₄]²⁻ + 2 H₂O", "known_error": "We found too few measured constants of this sort to check it. As a rough guide, this is the check of our binding constants. Against 553 binding constants that were measured, or follow from measured constants, ωB97M-V's values with no outer waters were 9.3 powers of ten off on average (185% of their mean size), with a mean error of +9.3.", "log₁₀ K of exchange": {"ωB97M-V": 11.0, "PBE0-D3(BJ)": 11.7, "r²SCAN-D4": 11.7, "LC-ωPBE-D3(BJ)": 11.6, "CCSD(T)": 12.3}, "agreement": "The 5 methods agree in sign, and span 1.3, or 12% of ωB97M-V's value. They share the structures and the model of the water, whose errors aren't in that spread.", "in_another_continuum": {"ωB97M-V in C-PCM": 13.3}}], "free_energy's_parts_kJ_per_mol": {"ωB97M-V energy in a vacuum": -137.7, "ωB97M-V SMD solvation": 88.1, "B3LYP-D4 nuclear motion, with spin and symmetry": -13.0, "total with no outer waters": -62.6, "ωB97M-V change to the model with outer waters": 7.8, "total with 12 outer waters": -54.8}, "species": [{"species": "[Sn(OH)₆]²⁻", "spin": "singlet", "coordination_number": 6, "shape": "octahedral", "bonds_to_the_centre": [{"donor": "OH", "B3LYP-D4_lengths_Å": [2.088, 2.088, 2.088, 2.101, 2.101, 2.102], "ωB97M-V_bond_orders": [0.5, 0.5, 0.5, 0.49, 0.49, 0.49]}], "ωB97M-V_charges_e": {"Sn": 1.9, "OH, on average": -0.65}, "most_positive_proton": {"on": "O", "ωB97M-V_charge_e": 0.371, "B3LYP-D4_bond_length_Å": 0.969}, "ωB97M-V_levels_eV": {"highest filled": -9.989, "lowest empty": 0.61}, "ωB97M-V_dipole_D": 6.1, "ωB97M-V_SMD_solvation_energy_kJ_per_mol": -931.0, "CCSD_T1_diagnostic": 0.016, "B3LYP-D4_zero_point_energy_kJ_per_mol": 197.1, "B3LYP-D4_symmetric_stretch_of_the_bonds_to_the_centre_cm⁻¹": 502, "symmetry_number": 24, "searched": {"relaxations by the learned potential": 264, "constitutions ranked by DFT": 5, "forms that DFT began to relax": 5}, "its_clusters_with_outer_waters": [{"hydrogen_bonds_given_to_the_outer_waters": 6, "hydrogen_bonds_taken_from_them": 10, "ωB97M-V_charge_on_them_e": -0.72, "B3LYP-D4_bonds_to_the_centre_Å": {"OH": [2.075, 2.079, 2.095, 2.101, 2.102, 2.108]}, "ωB97M-V_chemical_potential_less_that_with_no_outer_waters_kJ_per_mol": -36.4}, {"hydrogen_bonds_given_to_the_outer_waters": 5, "hydrogen_bonds_taken_from_them": 10, "ωB97M-V_charge_on_them_e": -0.75, "B3LYP-D4_bonds_to_the_centre_Å": {"OH": [2.063, 2.078, 2.1, 2.107, 2.107, 2.112]}, "ωB97M-V_chemical_potential_less_that_with_no_outer_waters_kJ_per_mol": -35.8}, {"hydrogen_bonds_given_to_the_outer_waters": 6, "hydrogen_bonds_taken_from_them": 10, "ωB97M-V_charge_on_them_e": -0.72, "B3LYP-D4_bonds_to_the_centre_Å": {"OH": [2.079, 2.08, 2.092, 2.097, 2.098, 2.111]}, "ωB97M-V_chemical_potential_less_that_with_no_outer_waters_kJ_per_mol": -33.5}]}, {"species": "C₆H₆O₂", "spin": "singlet", "the_ligands'_movable_protons_are_on": {"phenolic O": 2}, "most_positive_proton": {"on": "O", "ωB97M-V_charge_e": 0.426, "B3LYP-D4_bond_length_Å": 0.97}, "ωB97M-V_most_negative_donor's_charge_e": -0.57, "ωB97M-V_levels_eV": {"highest filled": -8.312, "lowest empty": 1.026}, "ωB97M-V_dipole_D": 3.54, "ωB97M-V_SMD_solvation_energy_kJ_per_mol": -33.1, "CCSD_T1_diagnostic": 0.0114, "B3LYP-D4_zero_point_energy_kJ_per_mol": 284.4, "symmetry_number": 1, "searched": {"relaxations by the learned potential": 132, "constitutions ranked by DFT": 1, "forms that DFT began to relax": 2}, "its_clusters_with_outer_waters": [{"hydrogen_bonds_given_to_the_outer_waters": 2, "hydrogen_bonds_taken_from_them": 3, "ωB97M-V_charge_on_them_e": 0.05, "ωB97M-V_chemical_potential_less_that_with_no_outer_waters_kJ_per_mol": 5.6}, {"hydrogen_bonds_given_to_the_outer_waters": 2, "hydrogen_bonds_taken_from_them": 3, "ωB97M-V_charge_on_them_e": 0.03, "ωB97M-V_chemical_potential_less_that_with_no_outer_waters_kJ_per_mol": 10.7}, {"hydrogen_bonds_given_to_the_outer_waters": 2, "hydrogen_bonds_taken_from_them": 3, "ωB97M-V_charge_on_them_e": 0.04, "ωB97M-V_chemical_potential_less_that_with_no_outer_waters_kJ_per_mol": 4.7}]}, {"species": "[Sn(C₆H₄O₂)(OH)₄]²⁻", "spin": "singlet", "coordination_number": 6, "shape": "octahedral", "opposite_each_other": ["OH and OH", "OH and phenolic O of C₆H₄O₂", "OH and phenolic O of C₆H₄O₂"], "bonds_to_the_centre": [{"donor": "phenolic O of C₆H₄O₂", "B3LYP-D4_lengths_Å": [2.128, 2.136], "ωB97M-V_bond_orders": [0.42, 0.42]}, {"donor": "OH", "B3LYP-D4_lengths_Å": [2.064, 2.069, 2.076, 2.087], "ωB97M-V_bond_orders": [0.53, 0.53, 0.52, 0.51]}], "ωB97M-V_charges_e": {"Sn": 1.9, "C₆H₄O₂": -1.38, "OH, on average": -0.63}, "most_positive_proton": {"on": "O", "ωB97M-V_charge_e": 0.378, "B3LYP-D4_bond_length_Å": 0.969}, "ωB97M-V_levels_eV": {"highest filled": -7.31, "lowest empty": 0.655}, "ωB97M-V_dipole_D": 6.84, "ωB97M-V_SMD_solvation_energy_kJ_per_mol": -814.4, "CCSD_T1_diagnostic": 0.0153, "B3LYP-D4_zero_point_energy_kJ_per_mol": 359.1, "symmetry_number": 2, "searched": {"relaxations by the learned potential": 176, "constitutions ranked by DFT": 10, "forms that DFT began to relax": 9}, "B3LYP-D4_harmonic_wavenumbers_cm⁻¹": "33 92 104 122 143 167 181 183 186 193 204 210 228 235 240 243 321 428 473 474 485 510 527 537 584 620 623 754 758 769 775 798 803 810 866 873 938 979 1044 1107 1142 1226 1280 1289 1358 1474 1512 1614 1627 3161 3168 3176 3187 3797 3798 3799 3803", "B3LYP-D4_atoms_Å": "Sn 0.000 0.000 0.000; O 0.710 1.899 -0.672; C 1.837 1.797 -1.397; C 2.480 2.911 -1.952; C 3.658 2.760 -2.701; C 4.202 1.489 -2.899; C 3.569 0.362 -2.350; C 2.393 0.495 -1.602; O 1.758 -0.559 -1.061; H 2.045 3.901 -1.789; H 4.145 3.643 -3.126; H 5.119 1.364 -3.481; H 3.984 -0.639 -2.499; O -0.359 -1.959 0.545; O -1.703 0.874 0.787; O 1.049 0.234 1.789; O -1.045 -0.312 -1.766; H -1.540 1.112 1.712; H 0.059 -2.140 1.400; H 1.467 1.109 1.797; H -1.984 -0.120 -1.628", "its_clusters_with_outer_waters": [{"hydrogen_bonds_given_to_the_outer_waters": 3, "hydrogen_bonds_taken_from_them": 10, "ωB97M-V_charge_on_them_e": -0.69, "B3LYP-D4_bonds_to_the_centre_Å": {"phenolic O of C₆H₄O₂": [2.119, 2.121], "OH": [2.067, 2.073, 2.077, 2.084]}, "ωB97M-V_chemical_potential_less_that_with_no_outer_waters_kJ_per_mol": -38.5}], "the_first_cluster's_B3LYP-D4_atoms_Å": "Sn 0.000 0.000 0.000; O 0.441 2.027 -0.430; C 1.543 2.171 -1.197; C 1.969 3.415 -1.674; C 3.119 3.511 -2.474; C 3.841 2.361 -2.801; C 3.418 1.106 -2.335; C 2.276 0.997 -1.536; O 1.821 -0.181 -1.073; H 1.392 4.306 -1.412; H 3.443 4.489 -2.838; H 4.736 2.431 -3.424; H 3.971 0.198 -2.590; O -0.201 -2.048 0.287; O -1.786 0.590 0.855; O 1.027 0.000 1.801; O -0.922 -0.226 -1.856; H -2.051 -0.037 1.566; H 0.217 -2.302 1.124; H 1.332 0.885 2.096; H -1.880 -0.373 -1.743; O -3.692 -0.488 -0.823; H -3.122 0.039 -0.211; H -3.533 -1.403 -0.511; O -0.096 -1.470 3.715; H 0.031 -1.027 4.566; H 0.341 -0.875 3.038; O 3.010 -1.915 1.835; H 2.323 -1.204 1.814; H 3.112 -2.180 0.895; O 0.068 3.940 1.422; H 0.198 3.295 0.680; H -0.816 3.684 1.773; O 0.195 -1.903 -3.618; H -0.492 -2.139 -4.258; H -0.249 -1.277 -2.978; O -0.503 1.742 -3.691; H -0.657 1.043 -3.003; H 0.247 2.250 -3.344; O -2.398 2.877 2.104; H -2.165 2.026 1.634; H -2.503 2.626 3.034; O 0.774 -3.741 -1.604; H 0.397 -3.171 -0.887; H 0.586 -3.214 -2.414; O 3.213 -2.475 -0.955; H 2.476 -3.080 -1.195; H 2.791 -1.585 -1.065; O 1.940 2.488 2.770; H 1.256 3.091 2.380; H 1.802 2.535 3.728; O -2.685 -1.294 2.786; H -1.785 -1.433 3.167; H -2.774 -1.967 2.078; O -2.734 -2.843 0.428; H -1.765 -2.614 0.329; H -2.801 -3.801 0.303"}], "run_times": ["a search by a learned potential (OrbMol-v2, with a cheap continuum), with single points by B3LYP-D4 in C-PCM water in PySCF, 3 runs (3 to 14 atoms): 18 to 140 s each on 8 vCPUs (AMD EPYC).", "relaxation of the likeliest forms by B3LYP-D4 in C-PCM water, in PySCF, 2 runs (13 to 24 atoms): 133 to 653 s each on 8 vCPUs (AMD EPYC, Intel Xeon).", "a search by a learned potential (OrbMol-v2, with a cheap continuum), with single points and forces by B3LYP-D4 in C-PCM water in PySCF, 2 runs (13 to 24 atoms): 128 to 587 s each on 8 vCPUs (AMD EPYC).", "relaxation of the likeliest forms by B3LYP-D4 in C-PCM water, in PySCF, 2 runs (3 to 14 atoms): 17 to 51 s each on 4 vCPUs (AMD EPYC).", "vibrations by B3LYP-D4 in C-PCM water, in PySCF, 2 runs (3 to 14 atoms): 5 to 352 s each on 4 vCPUs (AMD EPYC).", "def2-TZVPD single points in PySCF, in four functionals in SMD water, and in ωB97M-V also in C-PCM and a vacuum, 9 runs (3 to 21 atoms): 11 to 996 s each on 4 vCPUs (AMD EPYC, Intel Xeon).", "vibrations by B3LYP-D4 in C-PCM water, in PySCF, 2 runs (13 to 21 atoms): 118 to 493 s each on 16 vCPUs (AMD EPYC, Intel Xeon).", "a search of outer waters by a learned potential (OrbMol-v2, with a cheap continuum), 7 runs (49 to 57 atoms): 632 to 1,308 s each on 32 vCPUs (AMD EPYC, Intel Xeon).", "relaxation with outer waters by B3LYP-D4 in C-PCM water, in PySCF, 7 runs (49 to 57 atoms): 470 to 2,156 s each on 16 vCPUs (AMD EPYC, Intel Xeon).", "vibrations with outer waters by B3LYP-D4 in C-PCM water, in PySCF, 15 runs (49 to 57 atoms): 1,084 to 2,406 s each on 32 vCPUs (AMD EPYC, Intel Xeon).", "def2-TZVPD single points in PySCF, in three functionals in SMD water, 6 runs (49 to 50 atoms): 753 to 996 s each on 16 vCPUs (AMD EPYC, Intel Xeon).", "def2-TZVPD single points in PySCF, in four functionals in SMD water, and in ωB97M-V also in C-PCM and a vacuum (24 atoms): 401 s on 8 vCPUs (AMD EPYC).", "def2-TZVPD single points in PySCF, in three functionals in SMD water (57 atoms): 1,077 s on 32 vCPUs (AMD EPYC)."]}